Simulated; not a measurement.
{"formula": "La2RhAu3", "space_group": "Pmm2", "property": "electric field gradients and quadrupole couplings", "method": {"name": "r²SCAN", "program": "dft", "known_error": "These runs use's own PAW data, which differ from the ground state's."}, "notes": ["The gradients are for atoms at rest. Vzz is the tensor's principal value of largest size. A coupling is the size of eQVzz/h, for the isotope's tabulated quadrupole moment Q (Stone, IAEA, INDC(NDS)-0833, 2021). A site's number counts its element's sites in the structure's order.", "Spin–orbit coupling is left out, which can move the gradients at and beside Au. In our tests it moved some heavy elements' by next to nothing, and Bi's in Bi₂Se₃ by over half."], "caution": "Some of these results are doubtful; see the notes after them.", "structure": {"cell": {"a": 3.876, "b": 5.009, "c": 7.487}, "sites": [["La", "1a", 0, 0, 0], ["La", "1b", 0, 0.5, 0.4739], ["Rh", "1c", 0.5, 0, 0.2638], ["Au", "1c", 0.5, 0, 0.6308], ["Au", "1d", 0.5, 0.5, 0.1623], ["Au", "1d", 0.5, 0.5, 0.799]], "relaxed_in": "r²SCAN", "starting_structure": "a calculated one from the Alexandria database"}, "values": {"sites": {"La1": {"Vzz_1e21_V_per_m2": -0.92, "asymmetry": 0.41, "isotope": "139La", "quadrupole_coupling_size_MHz": 4.6, "highest_NQR_line_MHz": 0.97}, "La2": {"Vzz_1e21_V_per_m2": 4.45, "asymmetry": 0.04, "isotope": "139La", "quadrupole_coupling_size_MHz": 22.2, "highest_NQR_line_MHz": 4.75}, "Rh": {"Vzz_1e21_V_per_m2": -13.2, "asymmetry": 0.41}, "Au1": {"Vzz_1e21_V_per_m2": 27.8, "asymmetry": 0.4, "Vzz_axis": "along a", "isotope": "197Au", "quadrupole_coupling_size_MHz": 367, "highest_NQR_line_MHz": 188}, "Au2": {"Vzz_1e21_V_per_m2": -37.5, "asymmetry": 0.67, "Vzz_axis": "along b", "isotope": "197Au", "quadrupole_coupling_size_MHz": 496, "highest_NQR_line_MHz": 266}, "Au3": {"Vzz_1e21_V_per_m2": 24.0, "asymmetry": 0.99, "isotope": "197Au", "quadrupole_coupling_size_MHz": 318, "highest_NQR_line_MHz": 183}}}, "ground_state": {"method": "r²SCAN", "program": "dft", "energy_above_hull_meV_per_atom": 56, "magnetic_order": "none"}, "notes_on_the_results": {"notes": ["By Löwdin's projections in the DFT code, Au1's d orbitals hold 9.68 electrons, and dxy + dx²−y² − (dxz + dyz)/2 − dz² is −0.03, with z along the axis of Vzz; Au2's d orbitals hold 9.60 electrons, and dxy + dx²−y² − (dxz + dyz)/2 − dz² is +0.02, with z along the axis of Vzz; Au3's d orbitals hold 9.68 electrons, and dxy + dx²−y² − (dxz + dyz)/2 − dz² is −0.01, with z along the axis of Vzz. These counts move charge from anions to cations, so they compare only between sites with like neighbours, and to about 0.03 electron. A positive imbalance makes Vzz more positive, but uneven p orbitals, which aren't counted, often outweigh it.", "The gradient at Au1, Au2 and Au3 is less sure than the known error says. Those of linear gold(I) were 11 to 38% too small, and those of square-planar gold(III) up to 1.9 mm/s off, most of all where the measured one is near zero.", "At La1, La2 and Rh, a coarser mesh of k-points may change the gradient by up to a quarter, or by 0.04 × 10²¹ V/m² where it is small.", "Where the asymmetry is near 1, Vzz's sign and axis say little."]}, "run_times": {"this_property": ["r²SCAN single point with electric field gradients (6 atoms, 2,640 k-points): 3.9 min on 4 vCPUs (Intel Xeon).", "r²SCAN single point with electric field gradients on a coarser k-mesh as a check (6 atoms, 1,296 k-points): 98 s on 4 vCPUs (Intel Xeon).", "r²SCAN single point (6 atoms, 600 k-points): 47 s on 4 vCPUs (AMD EPYC).", "Together these used 25 vCPU-minutes."]}}